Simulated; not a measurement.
{"series": "desorption of a group V dimer, as the reaction changes (crystal: Si; face: (001)-2×1; cover of the other sites: none; site: the two atoms of one dimer; strain: strained by +3.0% in its plane)", "what_changes": "the reaction", "about": "These values are gathered from the members' own records, and the series may have further members that aren't given here. A pair of members is compared in the methods that have both. The methods disagree on it if two put it in opposite orders, each by more than any stated margin, and it's otherwise too close to tell if one is within that margin. Signs are counted likewise. A percentage is null where the mean size is within the margin. Agreement between methods doesn't show that they're right.", "quantities": [{"quantity": "the largest rise on the whole way from the reactants to the products, any desorption included, in eV", "methods_and_checks": ["Plane-wave PAW DFT on slabs in the DFT code, with no zero-point terms. A learned potential proposed the structures, r²SCAN+rVV10 converged them, and any other method is a single point on those. This sort of step hasn't been checked against measurements. Where 17 of our saddles' energies from the gas were set against experiments, mostly for small molecules on silicon and metals, r²SCAN+rVV10 was off by 0.38 eV on average (70% of their mean size), and too low in 16. On the same structures the error was 0.30 eV (55%) in rev-vdW-DF2, 0.28 eV (51%) in RPBE. RPBE has no dispersion term, so can put a state that dispersion binds, as it does a large adsorbed molecule, far too high. The methods' agreement is therefore also counted without it."], "members": [{"member": "2 As (top layer) → As₂(g) + a dimer vacancy, at the two atoms of one dimer (bare As and bare As)", "note": "No saddle was found.", "r²SCAN+rVV10": 5.36, "HSE06-D3(BJ)": 5.66, "rev-vdW-DF2": 4.86, "RPBE": 4.18}, {"member": "2 Bi (top layer) → Bi₂(g) + a dimer vacancy, at the two atoms of one dimer (bare Bi and bare Bi)", "note": "No path was found."}, {"member": "2 P (top layer) → P₂(g) + a dimer vacancy, at the two atoms of one dimer (bare P and bare P)", "note": "No saddle was found.", "r²SCAN+rVV10": 5.1, "HSE06-D3(BJ)": 5.28, "rev-vdW-DF2": 4.66, "RPBE": 4.01}, {"member": "2 Sb (top layer) → Sb₂(g) + a dimer vacancy, at the two atoms of one dimer (bare Sb and bare Sb)", "note": "No saddle was found.", "r²SCAN+rVV10": 5.93, "HSE06-D3(BJ)": 6.39, "rev-vdW-DF2": 5.39, "RPBE": 4.59}], "agreement": {"margin": 0.03, "all methods but RPBE": {"on_each_member's_sign": {"agree": 3, "disagree": 0}, "on_each_pair's_order": {"agree": 3, "disagree": 0}}, "all methods": {"on_each_member's_sign": {"agree": 3, "disagree": 0}, "on_each_pair's_order": {"agree": 3, "disagree": 0}}, "HSE06-D3(BJ) against r²SCAN+rVV10": {"on_each_member's_sign": {"agree": 3, "disagree": 0}, "on_each_pair's_order": {"agree": 3, "disagree": 0}, "mean_difference": 0.313, "mean_absolute_difference_as_percent_of_the_mean_size": 5.7, "mean_absolute_difference_in_changes_between_members_as_percent_of_their_mean_size": 33.7}, "rev-vdW-DF2 against r²SCAN+rVV10": {"on_each_member's_sign": {"agree": 3, "disagree": 0}, "on_each_pair's_order": {"agree": 3, "disagree": 0}, "mean_difference": -0.493, "mean_absolute_difference_as_percent_of_the_mean_size": 9.0, "mean_absolute_difference_in_changes_between_members_as_percent_of_their_mean_size": 12.0}, "RPBE against r²SCAN+rVV10": {"on_each_member's_sign": {"agree": 3, "disagree": 0}, "on_each_pair's_order": {"agree": 3, "disagree": 0}, "mean_difference": -1.2, "mean_absolute_difference_as_percent_of_the_mean_size": 22.0, "mean_absolute_difference_in_changes_between_members_as_percent_of_their_mean_size": 30.1}}}, {"quantity": "the reaction energy, in eV", "methods_and_checks": ["Plane-wave PAW DFT on slabs in the DFT code, with no zero-point terms. A learned potential proposed the structures, r²SCAN+rVV10 converged them, and any other method is a single point on those. This sort of step hasn't been checked against measurements. Where 17 of our saddles' energies from the gas were set against experiments, mostly for small molecules on silicon and metals, r²SCAN+rVV10 was off by 0.38 eV on average (70% of their mean size), and too low in 16. On the same structures the error was 0.30 eV (55%) in rev-vdW-DF2, 0.28 eV (51%) in RPBE. RPBE has no dispersion term, so can put a state that dispersion binds, as it does a large adsorbed molecule, far too high. The methods' agreement is therefore also counted without it."], "members": [{"member": "2 As (top layer) → As₂(g) + a dimer vacancy, at the two atoms of one dimer (bare As and bare As)", "r²SCAN+rVV10": 5.34, "HSE06-D3(BJ)": 5.66, "rev-vdW-DF2": 4.86, "RPBE": 4.18}, {"member": "2 Bi (top layer) → Bi₂(g) + a dimer vacancy, at the two atoms of one dimer (bare Bi and bare Bi)", "note": "Its own record lists a doubt.", "r²SCAN+rVV10": 5.96, "HSE06-D3(BJ)": 6.5, "rev-vdW-DF2": 5.47, "RPBE": 4.71}, {"member": "2 P (top layer) → P₂(g) + a dimer vacancy, at the two atoms of one dimer (bare P and bare P)", "r²SCAN+rVV10": 5.08, "HSE06-D3(BJ)": 5.28, "rev-vdW-DF2": 4.66, "RPBE": 4.01}, {"member": "2 Sb (top layer) → Sb₂(g) + a dimer vacancy, at the two atoms of one dimer (bare Sb and bare Sb)", "r²SCAN+rVV10": 5.93, "HSE06-D3(BJ)": 6.39, "rev-vdW-DF2": 5.39, "RPBE": 4.59}], "agreement": {"margin": 0.03, "all methods but RPBE": {"on_each_member's_sign": {"agree": 4, "disagree": 0}, "on_each_pair's_order": {"agree": 5, "disagree": 0, "too_close_to_tell": 1}}, "all methods": {"on_each_member's_sign": {"agree": 4, "disagree": 0}, "on_each_pair's_order": {"agree": 5, "disagree": 0, "too_close_to_tell": 1}}, "HSE06-D3(BJ) against r²SCAN+rVV10": {"on_each_member's_sign": {"agree": 4, "disagree": 0}, "on_each_pair's_order": {"agree": 5, "disagree": 0, "too_close_to_tell": 1}, "mean_difference": 0.38, "mean_absolute_difference_as_percent_of_the_mean_size": 6.8, "mean_absolute_difference_in_changes_between_members_as_percent_of_their_mean_size": 35.9}, "rev-vdW-DF2 against r²SCAN+rVV10": {"on_each_member's_sign": {"agree": 4, "disagree": 0}, "on_each_pair's_order": {"agree": 5, "disagree": 0, "too_close_to_tell": 1}, "mean_difference": -0.482, "mean_absolute_difference_as_percent_of_the_mean_size": 8.7, "mean_absolute_difference_in_changes_between_members_as_percent_of_their_mean_size": 11.5}, "RPBE against r²SCAN+rVV10": {"on_each_member's_sign": {"agree": 4, "disagree": 0}, "on_each_pair's_order": {"agree": 5, "disagree": 0, "too_close_to_tell": 1}, "mean_difference": -1.21, "mean_absolute_difference_as_percent_of_the_mean_size": 21.6, "mean_absolute_difference_in_changes_between_members_as_percent_of_their_mean_size": 27.9}}}]}